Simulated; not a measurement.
{"formula": "NaGe3SbTe5", "space_group": "R3m", "property": "relaxed structure and formation energy", "method": {"name": "r²SCAN+rVV10", "program": "dft"}, "notes": ["A learned potential took the relaxation's first steps, and DFT finished it. No distortion of lower symmetry was looked for, except any that an order of spins or orbitals brings, so the crystal may be unstable against one.", "The values with spin–orbit coupling rest on a further run, with no atom moved. All the others leave it out.", "The hull is built from a list of measured and predicted phases of these elements, in the same method. Most of those were relaxed by a learned potential and then loosely by DFT, which in a few left the potential's cell as it was.", "A label such as Ge1 counts that element's sites, in the structure's order.", "Our list of phases has no other structure of this formula, so none was compared.", "Without spin–orbit coupling, a narrow gap in r²SCAN+rVV10 of a compound of Sb, Te, Hg or Tl can be too wide as well as too narrow.", "With spin–orbit coupling a gap in r²SCAN+rVV10 is usually too narrow, so it needn't be nearer the real one than the gap without."], "structure": {"cell": {"a": 4.247, "c": 54.648}, "sites": [["Na", "3a", 0, 0, 0], ["Ge", "3a", 0, 0, 0.1933], ["Ge", "3a", 0, 0, 0.3989], ["Ge", "3a", 0, 0, 0.796], ["Sb", "3a", 0, 0, 0.596], ["Te", "3a", 0, 0, 0.1024], ["Te", "3a", 0, 0, 0.2965], ["Te", "3a", 0, 0, 0.4994], ["Te", "3a", 0, 0, 0.7054], ["Te", "3a", 0, 0, 0.8962]], "relaxed_in": "r²SCAN+rVV10", "before_relaxation": {"source": "a calculated one, made by putting other elements into a structure from the Materials Project or the Crystallography Open Database and relaxing it with the learned potential PET-OMat", "space_group": "R3m", "cell": {"a": 4.315, "c": 55.505}, "sites": [["Na", "3a", 0, 0, 0], ["Ge", "3a", 0, 0, 0.1932], ["Ge", "3a", 0, 0, 0.3983], ["Ge", "3a", 0, 0, 0.7953], ["Sb", "3a", 0, 0, 0.5955], ["Te", "3a", 0, 0, 0.1028], ["Te", "3a", 0, 0, 0.2953], ["Te", "3a", 0, 0, 0.4999], ["Te", "3a", 0, 0, 0.7054], ["Te", "3a", 0, 0, 0.8964]]}}, "values": {"formation_energy_eV_per_atom": -0.228, "energy_above_hull_meV_per_atom": 30, "cohesive_energy_eV_per_atom": 3.09, "band_gap_eV": 0.87, "gap_is_direct": false, "least_direct_gap_eV": 0.99, "density_g_per_cm3": 5.84, "volume_Å3_per_atom": 28.45, "magnetic_order": "none", "formation_energy_with_spin_orbit_eV_per_atom": -0.22, "band_gap_with_spin_orbit_eV": 0.61, "least_direct_gap_with_spin_orbit_eV": 0.74, "dimensions_of_bonding": 3, "is_polar": true, "nearest_neighbours_Å": {"Ge–Te": 2.86, "Sb–Te": 3.05, "Na–Te": 3.17}, "neighbours": {"Na": "6 Te (3 at 3.17 and 3 at 3.24 Å) [NaTe₆ octahedron, angles 82 to 97°]", "Ge1, Ge2 and Ge3": "6 Te at 2.86 to 3.17 Å", "Sb": "6 Te (3 at 3.05 and 3 at 3.07 Å) [SbTe₆ octahedron]", "Te1 and Te3": "6 Ge at 2.86 to 3.17 Å", "Te2": "3 Sb at 3.07 Å and 3 Na at 3.17 Å", "Te4": "3 Ge at 2.86 Å and 3 Na at 3.24 Å", "Te5": "3 Sb at 3.05 Å and 3 Ge at 3.15 Å"}, "lowest_mixture_of_other_formulas": [{"formula": "GeSbTe3", "space_group": "R-3", "share_of_atoms": 0.5, "formation_energy_eV_per_atom": -0.108, "structure_is_by_analogy": true}, {"formula": "Na4Ge2Te5", "space_group": "P-1", "share_of_atoms": 0.275, "formation_energy_eV_per_atom": -0.702, "structure_is_from": "the Materials Project"}, {"formula": "GeTe", "space_group": "R-3m", "share_of_atoms": 0.15, "formation_energy_eV_per_atom": -0.069, "structure_is_from": "Alexandria"}, {"formula": "Ge", "share_of_atoms": 0.075}], "energy_above_that_mixture_meV_per_atom": 30}, "notes_on_the_results": {"notes": ["Through its 6 Te, Na shares edges with 6 Na, 3 Ge and 3 Sb, and corners with 3 Ge and 3 Sb. Through its 6 Te, Ge1 shares edges with 9 Ge and 3 Sb, and corners with 3 Ge (Ge–Te–Ge 172°) and 3 Sb. Through its 6 Te, Ge2 shares edges with 3 Na and 9 Ge, and corners with 3 Na and 3 Ge (Ge–Te–Ge 172°). Through its 6 Te, Ge3 shares edges with 12 Ge, and corners with 6 Ge (Ge–Te–Ge 172°). Through its 6 Te, Sb shares edges with 3 Na, 3 Ge and 6 Sb, and corners with 3 Na and 3 Ge.", "The formation energy is relative to bcc Na, diamond Ge, rhombohedral Sb and trigonal Te.", "No moments survive from a start with parallel spins.", "The band gap is indirect, from a point near k = (0, 0.14, 0.45) to a point near k = (0.04, 0.01, 1.02). At their nearest, the two edges' k-points lie 0.22 Å⁻¹ apart. The least direct gap lies at a point near k = (0.05, 0, 1.02). Here k is in the reciprocal axes of the conventional cell."], "on_the_method": {"known_error": "On compounds with a large volume per atom in our tests, it missed measured formation enthalpies by 0.06 eV per atom and volumes by 1.7% on average. Its competing phases and elements may have used any of our builds. Put on one zero, their energies agreed within 0.13 meV per atom in nine of ten, but about one magnetic run in fifty ended in another state."}}, "run_times": {"relaxation_and_ground_state": ["The learned potential PET-MAD, first guess at the structure, which DFT may not use (10 atoms): 17 s on 4 vCPUs (AMD EPYC).", "r²SCAN+rVV10 single point, 2 runs (10 atoms, 49 k-points): 10 s and 29 s (spin-polarised) on 4 vCPUs (Intel Xeon Platinum 8488C).", "r²SCAN+rVV10 relaxation, 2 runs (10 atoms): 17 s (49 k-points, 7 steps) and 22 s (169 k-points, 5 steps) on 4 vCPUs (Intel Xeon 6975P-C).", "r²SCAN+rVV10 single point with band energies, 4 runs (10 atoms, 100 k-points): from 21 s (bands at 56 k-points) to 46 s (bands at 61 k-points) on 4 vCPUs (Intel Xeon), summing to 2.2 min.", "r²SCAN+rVV10+SOC single point with band energies (10 atoms, 49 k-points, bands at 12 k-points): 24 s on 4 vCPUs (Intel Xeon 6975P-C).", "r²SCAN+rVV10+SOC single point with band energies (10 atoms, 49 k-points, with a search for the band edges over many further k-points): 3 s on one H100 GPU.", "Together these used 17 vCPU-minutes and 3 s of an H100."]}}